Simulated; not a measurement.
{"formula": "ErCl3", "space_group": "C2/m", "property": "relaxed structure and ground state", "method": {"name": "r²SCAN", "program": "our DFT code", "in_general": "The crystal is relaxed with density functional theory in our DFT code, a plane-wave PAW code, using r²SCAN, a meta-GGA functional, with spin. DFT starts from a learned potential's guess (PET-MAD or PET-OMat) where that lies near the starting structure, and from the starting structure too where the guess goes far. A few collinear magnetic orders are tried wherever a moment survives, and the relaxation keeps the starting symmetry unless such an order lowers it. All this is at 0 K, for perfectly ordered crystals, without zero-point energy, spin–orbit coupling, a Hubbard U or long-range dispersion forces.", "caveats": ["Holding 4f in the core leaves false steps in formation energy. Beyond La's own error against measurement, our sesquioxides in plain r²SCAN are bound too weakly by 0.4 eV for each Pr, 0.25 for Nd and 0.1 for Sm, and too strongly by up to 0.1 for Tb to Er and 0.2 for Tm.", "The steps are smaller in alloys. The energy above competing phases mostly cancels these steps. A frozen 4f shell overstates the lanthanides' contraction. In our r²SCAN tests against measured cells, insulators' volumes were typically 2% too large with Pr or Nd and 1 to 2% too small with Dy to Tm, against 0.5% too large with Y, La or Lu.", "Our PAW files hold the 4f electrons of Er in the core, as those of a trivalent ion, so its 4f moments and levels are left out unless a method treats that shell by name."]}, "notes": ["Er is calculated as trivalent, with its 4f electrons held in the core, so their moment and levels are left out. Its PAW file is pslibrary's, regenerated by Quantum ESPRESSO 7.5's atomic code with an added f projector that was set by agreement with VASP.", "Holding 4f in the core leaves false steps in formation energy. Beyond La's own error against measurement, our sesquioxides in plain r²SCAN are bound too weakly by 0.4 eV for each Pr, 0.25 for Nd and 0.1 for Sm, and too strongly by up to 0.1 for Tb to Er and 0.2 for Tm. Gd's and Lu's, with 4f in the valence, are 0.15 and 0.2 too weak on that scale. The steps are smaller in alloys. The energy above competing phases mostly cancels these steps. A frozen 4f shell overstates the lanthanides' contraction. In our r²SCAN tests against measured cells, insulators' volumes were typically 2% too large with Pr or Nd and 1 to 2% too small with Dy to Tm, against 0.5% too large with Y, La or Lu."], "structure": {"cell": {"a": 6.823, "b": 11.787, "c": 6.579, "beta": 109.69}, "sites": [["Er", "4g", 0, 0.1665, 0], ["Cl", "4i", 0.2087, 0, 0.2394], ["Cl", "8j", 0.2407, 0.1825, 0.7642]], "relaxed_in": "r²SCAN", "starting_structure": "a measured one from the Crystallography Open Database", "before_relaxation": {"space_group": "C2/m", "cell": {"a": 6.804, "b": 11.746, "c": 6.319, "beta": 110.85}, "sites": [["Er", "4g", 0, 0.1662, 0], ["Cl", "4i", 0.2199, 0, 0.2475], ["Cl", "8j", 0.2411, 0.1776, 0.7537]]}}, "values": {"volume_Å3_per_atom": 31.13, "density_g_per_cm3": 3.65, "band_gap_eV": 5.49, "least_direct_gap_eV": 5.56, "magnetic_order_without_4f_moments": "none"}, "measured": ["Measured at an unlisted temperature: a = 6.804 Å, b = 11.746 Å, c = 6.319 Å and β = 110.85° (European Physical Journal B, 2000; COD 6000034). The relaxed volume is 5.6% larger. In the measured cell, the relaxed fractional coordinates put every atom within 0.09 Å of its measured place."], "notes_on_the_results": {"notes": ["Relaxed ErCl₃: space group C2/m, 8 atoms in the primitive cell, 31.13 Å³ per atom, 3.65 g/cm³", "Neighbours: Er has 6 Cl at 2.62 Å [ErCl₆ octahedron, angles 82 to 95°]. Cl1 has 2 Er at 2.62 Å (97° apart). Cl2 has 2 Er at 2.62 Å (98° apart). The shortest Er–Er distance is 3.93 Å.", "The strongest bonds, judged by their lengths, form layers, and the shortest contact between those is Cl–Cl at 3.86 Å.", "DFT ends in this structure both from the starting structure and from a learned potential's guess.", "Formation energy: −2.635 eV per atom, from hcp Er (space group P6_3/mmc; taken without spin, though weak 5d moments would lower it by about 20 meV per atom) and Cl₂ molecules.", "Magnetism: no moments survive from a start with parallel spins. Er's 4f moment is left out, since its 4f electrons are held in the core.", "Band gap (r²SCAN): 5.49 eV, indirect, from a point near k = (0, 0.22, 0) to the zone-boundary point k = (0, 1, 0). The least direct gap is 5.56 eV, at the zone-boundary point k = (0, 1, 0). Here k is in the reciprocal axes of the conventional cell."]}, "run_times": {"this_calculation": ["Our DFT code, r²SCAN single point, 2 runs (8 atoms, spin-polarised): 6 s (36 k-points) and 7 s (32 k-points) on 4 vCPUs (AMD EPYC).", "Our DFT code, r²SCAN relaxation, 4 runs (8 atoms): from 5 s (36 k-points, 2 steps) to 9 s (32 k-points, 7 steps) on 4 vCPUs (AMD EPYC), summing to 25 s.", "Our DFT code, r²SCAN relaxation (8 atoms, 180 k-points, 2 steps): 8 s on 16 vCPUs (Intel Xeon).", "Our DFT code, r²SCAN single point with band energies, 2 runs (8 atoms, 36 k-points): 4 s (bands at 15 k-points) and 9 s (bands at 98 k-points) on 4 vCPUs (AMD EPYC).", "Together these used 5.5 vCPU-minutes."]}}